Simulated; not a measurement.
{"formula": "RbFeMo2O8", "space_group": "P-3m1", "property": "relaxed structure and ground state", "method": {"name": "BLYP", "program": "dft", "in_general": "The crystal is relaxed with density functional theory in a plane-wave PAW code, using BLYP, a GGA functional, with spin. DFT starts from a learned potential's guess (PET-MAD or PET-OMat) where that lies near the starting structure, and from the starting structure too where the guess goes far. A few collinear magnetic orders are tried wherever a moment survives, and the relaxation keeps the starting symmetry unless such an order lowers it. All this is at 0 K, for perfectly ordered crystals, without zero-point energy, spin–orbit coupling, a Hubbard U or long-range dispersion forces."}, "caution": "Some of these results are doubtful; see the notes after them.", "structure": {"cell": {"a": 5.8, "c": 8.036}, "sites": [["Rb", "1a", 0, 0, 0], ["Fe", "1b", 0, 0, 0.5], ["Mo", "2d", "1/3", "2/3", 0.2817], ["O", "2d", "1/3", "2/3", 0.0645], ["O", "6i", 0.1627, 0.8373, 0.3508]], "relaxed_in": "BLYP", "starting_structure": "a calculated one from the Materials Project", "before_relaxation": {"space_group": "P-3m1", "cell": {"a": 5.788, "c": 7.877}, "sites": [["Rb", "1a", 0, 0, 0], ["Fe", "1b", 0, 0, 0.5], ["Mo", "2d", "1/3", "2/3", 0.2791], ["O", "2d", "1/3", "2/3", 0.0568], ["O", "6i", 0.1614, 0.8386, 0.3486]]}}, "values": {"volume_Å3_per_atom": 19.51, "density_g_per_cm3": 3.27, "formation_energy_eV_per_atom": -2.071, "band_gap_eV": 1.14, "least_direct_gap_eV": 1.15, "magnetic_order": "antiferromagnetic", "net_spin_moment_μB_per_formula_unit": 0.0, "largest_atomic_spin_moment_μB": 3.79}, "notes_on_the_results": {"notes": ["Relaxed RbFeMo₂O₈: space group P-3m1, 12 atoms in the primitive cell, 19.51 Å³ per atom, 3.27 g/cm³", "Neighbours: Rb has 12 O (6 at 3.26 and 6 at 3.39 Å). Fe has 6 O at 2.03 Å [FeO₆ octahedron]. Mo has 4 O (1 at 1.75 and 3 at 1.80 Å) [MoO₄ tetrahedron]. O1 has 1 Mo at 1.75 Å and 3 Rb at 3.39 Å. O2 has 1 Mo at 1.80 Å, 1 Fe at 2.03 Å (Mo–O–Fe 162°) and 1 Rb at 3.26 Å. The shortest Fe–Mo distance is 3.78 Å.", "Formation energy: −2.071 eV per atom, from bcc Rb (space group Im-3m), ferromagnetic bcc Fe (space group Im-3m), bcc Mo (space group Im-3m) and O₂ molecules.", "Magnetism: antiferromagnetic, with no net moment. Spins are opposed in 2/3 of the Fe–Fe pairs at 5.80 Å and in all at 8.04 Å. The spins form alternating (011) layers, 4.3 Å apart. The moments within atomic spheres, whose radii are about 0.4 of each atom's shortest bond and so grow with it, are Fe ±3.79, O2 ±0.08 μB.", "This is the lowest state found from five collinear starts. On the structure relaxed from parallel spins, rougher runs with fewer k-points give the states these energies in meV per Fe, by the share of Fe–Fe pairs that are opposed: this order (2/3 at 5.80 Å and all at 8.04 Å), −11.8; 2/3 at 5.80 Å and none at 8.04 Å, −11.5; none at 5.80 Å and all at 8.04 Å, −0.1; parallel, 0. With the full k-points, and relaxed only where that promised a gain, this state lies 11.5 meV per Fe below parallel spins. Relaxing this order promised next to no gain, so its structure is the one to which the parallel start relaxed. The list leaves out the state without moments, which lies at +1157.", "By our own fit to the orders' energies, the Fe–Fe pairs at 5.80 Å favour opposed spins, yet this order has 1/3 of them parallel. So a non-collinear order, which this search leaves out, is likely to be lower.", "Band gap (BLYP): 1.14 eV, indirect. The least direct gap is 1.15 eV. That is in the zone of the magnetic cell, which is twice as large as the crystal's primitive cell and folds its bands."]}, "run_times": {"this_calculation": ["BLYP single point, 10 runs: from 5 s (12 atoms, 36 k-points, light settings) to 20 s (12 atoms, 288 k-points, spin-polarised) on 4 vCPUs, summing to 2.1 min.", "BLYP single point (24 atoms, 144 k-points, spin-polarised): 15 s on 16 vCPUs (Intel Xeon).", "BLYP relaxation, 2 runs (12 atoms): 13 s (48 k-points, 7 steps) and 21 s (100 k-points, spin-polarised, 8 steps) on 4 vCPUs.", "BLYP relaxation (12 atoms, 240 k-points, 4 steps): 5 s on 16 vCPUs (AMD EPYC).", "BLYP single point with band energies, 2 runs (24 atoms, 144 k-points, spin-polarised): 20 s (bands at 75 k-points) and 53 s (bands at 53 k-points) on 16 vCPUs.", "Together these used 36 vCPU-minutes."]}}